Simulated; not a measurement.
{"material": "amorphous Ge₁₀P₅Se₇₈Te₇", "nominal_atomic_percent": {"Ge": 10.0, "P": 5.0, "Se": 78.0, "Te": 7.0}, "how_its_cells_were_made": "A learned potential (a NEP) cooled 6 melts of about 100 atoms (starting temperature 1200 K) at 0.7 K/ps, under 0.3 GPa, and another, PET-MAD, annealed them. VASP, in r²SCAN+rVV10 without spin, then relaxed each glass's atoms and volume at 0 K. The melts were cooled under a load, which was chosen to bring six trial glasses near their measured densities. So fast a quench leaves more disorder than a real glass has, and the composition may really crystallise or unmix.", "cell": "Number 1 of 6. One cell's values scatter about the glass's.", "atoms_in_the_cell": {"Ge": 10, "P": 4, "Se": 76, "Te": 7}, "structure": {"method": "A learned potential's quench, last relaxed in r²SCAN+rVV10 by our DFT code.", "cubic_cell_side_angstrom": 14.358, "positions_angstrom": {"Ge": [[11.92, 3.06, 13.92], [6.02, 1.49, 1.96], [6.22, 8.44, 14.06], [13.06, 0.16, 7.29], [13.89, 11.16, 7.65], [5.51, 12.71, 3.96], [0.22, 2.79, 7.29], [3.61, 10.68, 6.23], [9.79, 6.27, 9.51], [13.55, 2.74, 2.57]], "P": [[8.81, 13.75, 3.78], [12.26, 0.03, 3.86], [5.16, 11.26, 12.29], [10.5, 6.0, 6.21]], "Se": [[13.0, 4.53, 1.11], [3.59, 9.68, 11.9], [7.59, 4.8, 4.75], [3.82, 8.5, 13.91], [3.77, 1.48, 11.24], [4.31, 0.0, 2.74], [13.5, 1.35, 13.49], [7.2, 6.28, 13.42], [9.25, 7.86, 6.17], [2.59, 6.68, 10.21], [2.71, 12.58, 7.14], [0.23, 10.32, 2.47], [10.22, 11.99, 11.12], [0.72, 0.77, 6.19], [5.81, 6.92, 2.68], [11.37, 13.64, 5.83], [12.6, 11.69, 13.76], [4.25, 4.58, 0.52], [9.41, 6.28, 2.01], [5.86, 10.1, 6.93], [6.65, 1.45, 13.96], [6.17, 7.09, 10.69], [2.29, 8.71, 6.77], [2.09, 0.78, 9.82], [5.21, 9.81, 9.14], [3.08, 1.26, 13.52], [8.86, 0.78, 14.18], [4.28, 2.35, 7.36], [9.96, 2.65, 0.8], [10.33, 6.84, 14.25], [4.67, 12.43, 14.21], [12.43, 2.26, 8.2], [14.3, 11.11, 12.14], [2.42, 11.98, 0.17], [7.51, 12.26, 2.66], [6.66, 9.0, 1.95], [1.18, 3.43, 3.75], [4.6, 7.26, 8.91], [5.95, 5.7, 6.27], [13.79, 4.71, 11.21], [8.1, 7.31, 8.19], [5.43, 5.37, 12.19], [6.89, 3.77, 9.12], [12.74, 8.31, 10.53], [1.72, 3.29, 9.08], [10.1, 11.26, 7.45], [0.24, 4.55, 5.59], [3.73, 7.1, 3.71], [8.0, 1.52, 3.29], [13.86, 0.66, 1.37], [11.92, 9.77, 7.43], [4.08, 10.8, 3.86], [1.33, 12.91, 12.61], [10.0, 9.15, 14.26], [7.13, 10.23, 12.75], [1.96, 6.87, 2.08], [13.39, 12.99, 9.06], [11.61, 4.02, 11.79], [9.26, 4.1, 6.22], [1.3, 5.9, 8.5], [6.13, 1.62, 5.95], [10.65, 13.52, 2.44], [10.5, 0.05, 10.58], [0.57, 11.84, 5.62], [5.32, 12.43, 10.51], [12.02, 6.33, 4.55], [11.74, 5.94, 8.05], [12.19, 9.87, 0.75], [11.82, 2.27, 4.12], [8.8, 4.34, 10.48], [4.93, 3.57, 2.55], [13.05, 10.99, 4.04], [10.64, 7.78, 3.31], [0.36, 8.01, 3.25], [8.9, 11.1, 9.49], [10.5, 7.82, 11.18]], "Te": [[14.03, 6.99, 12.29], [6.33, 13.49, 6.34], [3.9, 4.33, 5.84], [6.8, 1.41, 10.0], [9.01, 0.42, 8.64], [1.18, 9.58, 8.89], [2.05, 3.45, 14.26]]}}, "density": {"method": "The volume that VASP's r²SCAN+rVV10 gave after the learned potential's quench.", "known_error": "It was about 4% under the measured density in 32 chalcogenide glasses and films.", "g_per_cm3": 4.35}, "thermal_conductivity": {"method": "Calculated by the harmonic theory of Allen and Feldman, in r²SCAN+rVV10 without spin, by our plane-wave PAW DFT code. That relaxed the cell's atoms again at its volume, to 0.003 eV/Å, and found its force constants by perturbation theory, at 300 eV and Γ. They were interpolated to 4×4×4 wavevectors, with the long-ranged forces of the Born charges. A mode's diffusivity sums its couplings to the others by the heat flux, and we gave that sum's delta function a Gaussian's standard deviation of 0.37 meV, which is four spacings of the lower half of the modes. The modes have Bose–Einstein statistics, and the structure is frozen at every temperature. Anharmonicity, the long free paths of sound waves, any electrons' heat and a film's interfaces are left out.", "known_error": "It usually reads low, and it failed its check on changes. For about 35 chalcogenide glasses and films at room temperature, it gave a median of about 0.75 of the measured value, and 0.6 to 1.15 for eight in ten. Most bulk selenides read about 0.7, as did Ge₂Sb₂Te₅, the best-measured film, while one laboratory's films and two Te-rich glasses mostly read high. It followed the changes among bulk Ge–Ga–Se glasses, but among like tellurides it did worse than assuming none. Other temperatures are unchecked, and many such glasses soften or crystallise below 600 K.", "at_300_k_w_per_m_k": 0.131, "along_x_y_and_z_at_300_k_w_per_m_k": [0.142, 0.118, 0.132], "by_temperature_w_per_m_k": {"100 K": 0.121, "150 K": 0.127, "200 K": 0.129, "250 K": 0.13, "300 K": 0.131, "400 K": 0.131, "500 K": 0.132, "600 K": 0.132}}, "dielectric_response": {"method": "Perturbation theory in r²SCAN+rVV10 by our DFT code, on one shifted k-point, with the ions' part from the harmonic modes at Γ. One soft mode can dominate that part in a cell.", "known_error": "These weren't checked against measurements, and defect levels in a quenched cell's gap can inflate them. In 99 chalcogenide cells the electronic constant was a median 6% above that of a method in VASP, and the static one 9%.", "electronic_dielectric_constant": 8.04, "static_dielectric_constant": 12.7, "mean_born_charges_e": {"Ge": 2.34, "P": 1.69, "Se": -0.41, "Te": 0.19}}, "run_times": ["r²SCAN+rVV10 relaxation, perturbation theory with a field and Allen–Feldman sums in our DFT code (97 atoms): 1,013 s on 16 vCPUs (AMD EPYC)."]}